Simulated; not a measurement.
{"material": "La₂Sn₅ on 3C-SiC(001)", "family": "contacts to silicon carbide", "design": {"semiconductor": "3C-SiC", "face": "(001)", "contact": "La2Sn5"}, "name": "La₂Sn₅ on 3C-SiC(001)", "semiconductor": "3C-SiC", "semiconductor_face": "(001)", "contact": "La2Sn5", "contact_structure": "relaxed from COD 1563209", "contact_space_group": "Cmmm", "spin": "none, so any magnetic order is left out", "terminating_element": null, "segregated_element": null, "method": "Periodic cells of alternating semiconductor and contact, each with two interfaces and its own orientation of the contact, which takes the strain. The learned potential PET-MAD chose each cell's endings and arrangement. Our DFT code then relaxed all but the semiconductor's middle in r²SCAN (PAW, 480 eV). A barrier joins r²SCAN's Fermi level to the bulk's HSE06 band edges through the electrostatic potential in that middle, with spin–orbit coupling in the valence edge. It and the interface energy are means of the cell's two interfaces. The interface energy is against the bulk semiconductor and the strained contact, whose strain energy is the learned potential's, at the chemical potentials given, which are in the middle of any range that is left free, and against the pure element for any added atoms. That with no reservoir has each cell at the potentials that favour it least, of those that the two crystals allow. A relaxation has settled once its forces are under 0.12 eV/Å and the next step promises under 0.03 eV, or once they are under 0.35 eV/Å and two steps have gained under 0.03 eV.", "check_against_measurements": {"summary": "This method failed its comparison with measurements on such contacts. Against 8 published barriers of cleanly laid or reacted contacts on bare 6H-SiC, it was 0.39 eV off (root mean square), and 0.18 eV too high on average. Seven more, on oxygen-covered 3C-SiC, were 0.71 eV too low. Over all 15, the difference between two contacts was 0.51 eV off, which is worse than the 0.41 eV of predicting none, and had the right sign in only 12 of 23 pairs that differ by 0.2 eV or more. Most compounds, and interface energies, are unchecked. The calculated gaps are 0.11 to 0.14 eV under the measured ones in Hara's thesis (Kyoto University). So these values are this method's, and aren't known to be a real contact's.", "properties": {}}, "notes": ["with one cell, the barrier is that of the arrangement found, and another search could give a different one", "every interface is clean and at 0 K; the search lets the outer 3 to 4 Å of each crystal mix, which for a reactive metal can take up most or all of the contact, as that may be only 11 Å thick", "the search is short and can miss the lowest arrangement, and the barriers have no image lowering or band bending", "the k-mesh is shifted to leave out the zone's centre, so states at a band's very edge aren't sampled; a negative barrier means that the Fermi level lies in the band, and its size is rough", "VASP supplied the band edges' small steps from the k-mesh to the true extrema, and the spin–orbit shift"], "electron_barrier_eV": 0.39, "hole_barrier_eV": 1.83, "hse06_band_gap_eV": 2.22, "interface_energy_J_per_m2": 1.74, "interface_energy_with_no_reservoir_J_per_m2": 2.39, "values_are": "means over the cells", "cells_without_a_result": 0, "barrier_standard_error_eV": 0.27, "barrier_standard_error_is": "from the 0.27 eV by which such a contact's cells usually scatter", "chemical_potentials_against_the_elements_eV": {"Si": -0.36, "C": -0.36, "La": -1.29, "Sn": -0.51}, "cells": [{"contact_face": "(010)", "contact_strains_percent": [4.9, 3.3], "area_angstrom2": 47.4, "formula": "C50La8Si55Sn16", "electron_barrier_eV": 0.39, "hole_barrier_eV": 1.83, "interface_energy_J_per_m2": 1.74, "k_mesh": [4, 4, 1], "largest_force_eV_per_angstrom": 0.089, "relaxation_settled": true, "thickest_mixed_layer_angstrom": 0.0, "contact_atoms": 24, "contact_atoms_over_3.6_angstrom_from_the_semiconductors": 16, "structure_from_the_learned_potential": {"lattice_angstrom": [[3.079, 6.157, 0.0], [-6.157, 3.079, 0.0], [-0.799, 2.333, 39.068]], "species": ["Sn", "Sn", "Sn", "Sn", "La", "La", "Sn", "Sn", "Si", "Si", "Si", "Si", "Si", "C", "C", "C", "C", "C", "Si", "Si", "Si", "Si", "Si", "C", "C", "C", "C", "C", "Si", "Si", "Si", "Si", "Si", "C", "C", "C", "C", "C", "Si", "Si", "Si", "Si", "Si", "C", "C", "C", "C", "C", "Si", "Si", "Si", "Si", "Si", "C", "C", "C", "C", "C", "Si", "Si", "Si", "Si", "Si", "C", "C", "C", "C", "C", "Si", "Si", "Si", "Si", "Si", "C", "C", "C", "C", "C", "Si", "Si", "Si", "Si", "Si", "C", "C", "C", "C", "C", "Si", "Si", "Si", "Si", "Si", "C", "C", "C", "C", "C", "Si", "Si", "Si", "Si", "Si", "C", "C", "C", "C", "C", "Si", "Si", "Si", "Si", "Si", "Sn", "Sn", "La", "La", "Sn", "Sn", "Sn", "Sn", "La", "La", "Sn", "Sn", "Sn", "Sn", "La", "La"], "cartesian_positions_angstrom": [[-1.574, 7.723, -15.48], [-3.348, 4.577, -15.362], [1.556, 6.171, -15.151], [-0.022, 3.085, -14.795], [-3.338, 6.835, -12.952], [-2.814, 2.386, -12.962], [0.269, 1.049, -12.442], [-0.274, 5.107, -12.448], [-1.526, 7.698, -10.393], [-1.744, 1.524, -10.348], [1.733, 4.644, -10.354], [-4.304, 4.626, -10.312], [-1.851, 4.618, -10.312], [-1.545, 3.069, -9.274], [1.543, 3.098, -9.278], [1.537, 6.161, -9.267], [-4.613, 3.084, -9.257], [-1.546, 6.159, -9.256], [-0.0, 3.082, -8.201], [-0.008, 6.142, -8.174], [0.007, 0.022, -8.175], [-3.082, 3.068, -8.15], [-3.076, 6.178, -8.152], [-0.0, 4.61, -7.091], [-0.001, 1.554, -7.092], [-0.001, 7.683, -7.08], [-3.08, 7.717, -7.08], [-3.08, 4.623, -7.081], [1.536, 4.621, -5.99], [-1.538, 1.539, -5.991], [-4.621, 4.622, -5.99], [-1.538, 4.617, -5.99], [-1.54, 7.698, -5.986], [-4.618, 3.082, -4.902], [1.539, 3.081, -4.903], [1.539, 6.159, -4.902], [-1.54, 3.078, -4.903], [-1.54, 6.157, -4.902], [0.0, 6.157, -3.81], [-3.079, 3.079, -3.81], [-3.079, 6.157, -3.81], [0.0, 0.0, -3.81], [0.0, 3.079, -3.81], [-3.079, 1.539, -2.721], [-3.079, 4.618, -2.721], [-3.079, 7.696, -2.721], [0.0, 1.539, -2.721], [0.0, 4.618, -2.721], [1.539, 4.618, -1.633], [-1.539, 1.539, -1.633], [-1.539, 4.618, -1.633], [-1.539, 7.696, -1.633], [-4.618, 4.618, -1.633], [1.539, 6.157, -0.544], [-1.539, 3.079, -0.544], [-1.539, 6.157, -0.544], [-4.618, 3.079, -0.544], [1.539, 3.079, -0.544], [-3.079, 6.157, 0.544], [0.0, 0.0, 0.544], [0.0, 3.079, 0.544], [0.0, 6.157, 0.544], [-3.079, 3.079, 0.544], [-3.079, 7.696, 1.633], [0.0, 1.539, 1.633], [0.0, 4.618, 1.633], [-3.079, 1.539, 1.633], [-3.079, 4.618, 1.633], [-1.539, 4.618, 2.721], [-1.539, 7.696, 2.721], [-4.618, 4.618, 2.721], [1.539, 4.618, 2.721], [-1.539, 1.539, 2.721], [-1.539, 6.157, 3.81], [-4.618, 3.079, 3.81], [1.539, 3.079, 3.81], [1.539, 6.157, 3.81], [-1.539, 3.079, 3.81], [0.0, 3.077, 4.898], [0.001, 6.155, 4.898], [-3.078, 3.077, 4.898], [-3.078, 6.155, 4.898], [0.0, -0.002, 4.898], [-3.08, 7.694, 5.991], [-3.079, 4.616, 5.991], [-3.076, 1.537, 5.99], [0.002, 1.537, 5.99], [-0.002, 4.616, 5.992], [-1.538, 7.693, 7.074], [1.537, 4.611, 7.079], [-1.536, 1.538, 7.078], [-4.616, 4.617, 7.08], [-1.541, 4.612, 7.079], [1.538, 6.153, 8.169], [-1.556, 6.153, 8.169], [-4.601, 3.075, 8.169], [-1.527, 3.075, 8.179], [1.528, 3.075, 8.181], [-0.016, 6.153, 9.242], [-6.142, 3.07, 9.238], [-3.058, 3.065, 9.263], [-3.097, 6.16, 9.264], [0.0, 3.074, 9.29], [0.004, 7.685, 10.345], [-3.084, 7.698, 10.346], [-3.075, 4.612, 10.356], [0.016, 1.53, 10.362], [-0.017, 4.615, 10.369], [-1.532, 1.216, 11.395], [1.534, 4.93, 11.404], [-4.594, 4.399, 11.432], [-1.561, 4.814, 11.446], [-1.54, 7.704, 11.479], [-2.03, 2.787, 13.534], [-4.14, 6.434, 13.533], [-0.738, 5.91, 14.066], [-5.471, 3.338, 14.04], [-0.02, 3.065, 15.851], [-3.144, 4.563, 16.203], [1.552, 6.001, 16.386], [-1.615, 7.721, 16.642], [-5.525, 4.101, 18.497], [-0.799, 5.178, 18.441], [-3.796, 7.009, 18.989], [-2.573, 2.286, 18.945], [-1.648, 7.805, 21.104], [-0.025, 3.059, 21.315], [1.328, 6.206, 21.662], [-3.002, 4.668, 21.675]]}, "structure_relaxed_in_r2scan": {"lattice_angstrom": [[3.079, 6.157, 0.0], [-6.157, 3.079, 0.0], [-0.837, 2.22, 39.118]], "species": ["Sn", "Sn", "Sn", "Sn", "La", "La", "Sn", "Sn", "Si", "Si", "Si", "Si", "Si", "C", "C", "C", "C", "C", "Si", "Si", "Si", "Si", "Si", "C", "C", "C", "C", "C", "Si", "Si", "Si", "Si", "Si", "C", "C", "C", "C", "C", "Si", "Si", "Si", "Si", "Si", "C", "C", "C", "C", "C", "Si", "Si", "Si", "Si", "Si", "C", "C", "C", "C", "C", "Si", "Si", "Si", "Si", "Si", "C", "C", "C", "C", "C", "Si", "Si", "Si", "Si", "Si", "C", "C", "C", "C", "C", "Si", "Si", "Si", "Si", "Si", "C", "C", "C", "C", "C", "Si", "Si", "Si", "Si", "Si", "C", "C", "C", "C", "C", "Si", "Si", "Si", "Si", "Si", "C", "C", "C", "C", "C", "Si", "Si", "Si", "Si", "Si", "Sn", "Sn", "La", "La", "Sn", "Sn", "Sn", "Sn", "La", "La", "Sn", "Sn", "Sn", "Sn", "La", "La"], "cartesian_positions_angstrom": [[-1.525, 7.673, -15.521], [-3.383, 4.635, -15.286], [1.587, 6.267, -15.304], [-0.025, 3.135, -14.835], [-3.339, 6.976, -12.951], [-2.823, 2.314, -12.937], [0.317, 1.009, -12.49], [-0.301, 5.156, -12.458], [-1.54, 7.69, -10.404], [-1.745, 1.511, -10.333], [1.739, 4.638, -10.336], [-4.316, 4.621, -10.314], [-1.825, 4.611, -10.308], [-1.545, 3.056, -9.258], [1.545, 3.093, -9.259], [1.538, 6.153, -9.248], [-4.613, 3.074, -9.258], [-1.545, 6.159, -9.249], [0.0, 3.075, -8.191], [-0.01, 6.134, -8.17], [0.01, 0.019, -8.173], [-3.086, 3.057, -8.15], [-3.072, 6.175, -8.148], [0.001, 4.605, -7.081], [-0.001, 1.547, -7.081], [-0.003, 7.678, -7.073], [-3.077, 7.713, -7.073], [-3.079, 4.616, -7.078], [1.538, 4.62, -5.988], [-1.539, 1.536, -5.989], [-4.619, 4.62, -5.989], [-1.538, 4.613, -5.989], [-1.54, 7.695, -5.983], [-4.618, 3.08, -4.899], [1.54, 3.079, -4.9], [1.539, 6.156, -4.898], [-1.54, 3.076, -4.9], [-1.54, 6.153, -4.899], [0.0, 6.157, -3.81], [-3.079, 3.079, -3.81], [-3.079, 6.157, -3.81], [0.0, 0.0, -3.81], [0.0, 3.079, -3.81], [-3.079, 1.539, -2.721], [-3.079, 4.618, -2.721], [-3.079, 7.696, -2.721], [0.0, 1.539, -2.721], [0.0, 4.618, -2.721], [1.539, 4.618, -1.633], [-1.539, 1.539, -1.633], [-1.539, 4.618, -1.633], [-1.539, 7.696, -1.633], [-4.618, 4.618, -1.633], [1.539, 6.157, -0.544], [-1.539, 3.079, -0.544], [-1.539, 6.157, -0.544], [-4.618, 3.079, -0.544], [1.539, 3.079, -0.544], [-3.079, 6.157, 0.544], [0.0, 0.0, 0.544], [0.0, 3.079, 0.544], [0.0, 6.157, 0.544], [-3.079, 3.079, 0.544], [-3.079, 7.696, 1.633], [0.0, 1.539, 1.633], [0.0, 4.618, 1.633], [-3.079, 1.539, 1.633], [-3.079, 4.618, 1.633], [-1.539, 4.618, 2.721], [-1.539, 7.696, 2.721], [-4.618, 4.618, 2.721], [1.539, 4.618, 2.721], [-1.539, 1.539, 2.721], [-1.539, 6.157, 3.81], [-4.618, 3.079, 3.81], [1.539, 3.079, 3.81], [1.539, 6.157, 3.81], [-1.539, 3.079, 3.81], [-0.0, 3.079, 4.899], [0.001, 6.157, 4.898], [-3.079, 3.078, 4.898], [-3.079, 6.157, 4.898], [-0.001, 0.0, 4.898], [-3.081, 7.697, 5.988], [-3.079, 4.618, 5.987], [-3.076, 1.539, 5.988], [0.001, 1.538, 5.99], [-0.002, 4.619, 5.989], [-1.54, 7.696, 7.071], [1.535, 4.616, 7.077], [-1.537, 1.541, 7.078], [-4.616, 4.619, 7.077], [-1.542, 4.618, 7.077], [1.537, 6.156, 8.168], [-1.558, 6.16, 8.163], [-4.602, 3.076, 8.162], [-1.529, 3.08, 8.171], [1.529, 3.079, 8.171], [-0.022, 6.164, 9.24], [-6.14, 3.071, 9.236], [-3.058, 3.071, 9.256], [-3.1, 6.168, 9.26], [0.001, 3.081, 9.28], [-0.006, 7.694, 10.338], [-3.08, 7.702, 10.344], [-3.077, 4.62, 10.336], [0.019, 1.534, 10.343], [-0.018, 4.623, 10.356], [-1.534, 1.253, 11.394], [1.535, 4.915, 11.411], [-4.592, 4.412, 11.418], [-1.567, 4.809, 11.43], [-1.543, 7.725, 11.489], [-2.086, 2.771, 13.547], [-4.063, 6.54, 13.633], [-0.782, 5.93, 14.028], [-5.361, 3.389, 14.032], [-0.092, 3.071, 15.926], [-3.095, 4.58, 16.342], [1.565, 5.81, 16.322], [-1.563, 7.709, 16.603], [-5.516, 4.04, 18.517], [-0.794, 5.283, 18.546], [-3.798, 7.006, 18.997], [-2.497, 2.341, 19.008], [-1.587, 7.809, 21.068], [-0.07, 3.034, 21.255], [1.351, 6.14, 21.613], [-3.018, 4.711, 21.645]]}}], "notes_on_the_results": {"notes": ["the search could add or remove atoms at the chemical potentials given, as if from a reservoir, and the interface energy includes what that gained; had the two crystals been their only source, with pure elements left over, the same cells would give 2.39 J/m², or less if those elements reacted in turn"]}, "run_times": ["structure search with the learned potential PET-MAD (129 atoms): 1,184 s on 16 vCPUs (AMD EPYC).", "r²SCAN relaxation in our DFT code (129 atoms): 80 s on 16 vCPUs (AMD EPYC).", "r²SCAN single point in our DFT code (129 atoms): 136 s on 16 vCPUs (AMD EPYC)."]}